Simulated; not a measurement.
{"formula": "Ca3Bi2Te6", "space_group": "R-3m", "property": "effective masses", "method": {"name": "HSE06 with spin–orbit coupling and without phonons, as the bare bands' conductivity masses, averaged over each edge's carriers at 300 K", "program": "dft"}, "notes": ["The remaining notes are on the crystal's structure and ground state.", "The ground state's two gaps alone don't show whether spin–orbit coupling has inverted the bands.", "Without spin–orbit coupling, the gap in r²SCAN+rVV10 of a compound of Pb, Bi or Po can be far wider than the real one, as it is in PbTe and Bi₂Te₃.", "With spin–orbit coupling a gap in r²SCAN+rVV10 is usually too narrow, unless the bands are inverted, so it needn't be nearer the real one than the gap without."], "caution": "Some of these results are doubtful; see the notes after them.", "values": {"electron_mass_mₑ": 0.18, "electron_mass_in_the_lightest_direction_mₑ": 0.13, "electron_mass_in_the_heaviest_direction_mₑ": 2.1, "electron_density_of_states_mass_mₑ": 0.21, "effective_density_of_conduction_states_at_300_K_per_cm3": 2.3e+18, "hole_mass_mₑ": 0.32, "hole_mass_in_the_lightest_direction_mₑ": 0.21, "hole_mass_in_the_heaviest_direction_mₑ": 7.8, "hole_density_of_states_mass_mₑ": 0.33, "effective_density_of_valence_states_at_300_K_per_cm3": 4.8e+18}, "structure": {"cell": {"a": 4.447, "c": 64.542}, "sites": [["Ca", "3a", 0, 0, 0], ["Ca", "6c", 0, 0, 0.2762], ["Bi", "6c", 0, 0, 0.4509], ["Te", "6c", 0, 0, 0.0858], ["Te", "6c", 0, 0, 0.1899], ["Te", "6c", 0, 0, 0.3619]], "relaxed_in": "r²SCAN+rVV10", "starting_structure": "a calculated one, made by putting other elements into a structure from the Materials Project or the Crystallography Open Database and relaxing it with the learned potential PET-OMat"}, "ground_state": {"method": "r²SCAN+rVV10", "program": "dft", "energy_above_hull_meV_per_atom": 15, "magnetic_order": "none"}, "notes_on_the_results": {"notes": ["Electrons at 300 K, from the DFT code's levels in HSE06, with spin–orbit coupling. The sums are on a k-mesh of 23,064 points, which is filled where there are carriers. HSE06's levels were found at 33 distinct points, and give a gap of 0.25 eV. The electrons lie in one valley at Γ.", "Over all their valleys, the conductivity mass is 0.13 mₑ in the ab plane and 2.10 along c, with a harmonic mean of 0.18. The density-of-states mass is 0.21 mₑ, and so the complexity factor is 1.2, which is that mass over the conductivity mass's harmonic mean in all three directions, both unrounded, to the power 3/2. Among the calculated states within 0.1 eV of the edge, the next band lies at least 0.17 eV higher at the same wavevector.", "The sums are corrected by the error that their k-mesh leaves in r²SCAN, which changes the mean mass by 3%.", "The least direct gap is only 0.25 eV. Light masses often go nearly as that gap, and then share HSE06's error in it. Their mean at 300 K can be well above the mass at the edge itself.", "Holes at 300 K, from the DFT code's levels in HSE06, with spin–orbit coupling. The sums are on a k-mesh of 16,224 points, which is filled where there are carriers. HSE06's levels were found at 32 distinct points, and give a gap of 0.25 eV. The holes lie in one valley at Γ.", "Over all their valleys, the conductivity mass is 0.21 mₑ in the ab plane and 7.77 along c, with a harmonic mean of 0.32. The density-of-states mass is 0.33 mₑ, and so the complexity factor is 1.1, which is that mass over the conductivity mass's harmonic mean in all three directions, both unrounded, to the power 3/2. Among the calculated states within 0.1 eV of the edge, the next band lies at least 0.38 eV lower at the same wavevector.", "The sums are corrected by the error that their k-mesh leaves in r²SCAN, which changes the mean mass by 4%."], "on_the_method": {"known_error": "We have no test on so narrow a gap, and in our tests on 15 crystals without moments and with gaps over 1 eV, HSE06's electron masses were typically 10% from the measured ones, while holes' are less sure."}}, "run_times": {"this_property": ["HSE06 single point with band energies (11 atoms, 49 k-points, bands at 2 k-points): 90 s on 16 vCPUs (Intel Xeon).", "r²SCAN single point with band energies, 2 runs (11 atoms, 25 k-points, bands at 53 k-points): 34 to 37 s each on 4 vCPUs (Intel Xeon).", "r²SCAN+SOC single point with band energies, 29 runs (11 atoms, 25 k-points): from 14 s (bands at 6 k-points) to 2.2 min (bands at 44 k-points) on 32 vCPUs, summing to 24 min.", "HSE06+SOC single point with band energies, 11 runs (11 atoms, 25 k-points): from 2.9 min (bands at 2 k-points) to 23 min (bands at 8 k-points) on 32 vCPUs, summing to 2.1 h.", "Together these used 79 vCPU-hours."]}}